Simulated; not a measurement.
{"formula": "CuInTeS", "space_group": "I2_12_12_1", "property": "lattice thermal conductivity", "of": {"temperature_K": 600}, "method": {"name": "the phonons' Boltzmann equation with three-phonon, four-phonon and isotope scattering, and wave-like tunnelling between branches, on forces from r²SCAN+rVV10", "program": "The DFT code, phono3py 4.13 and FourPhonon 1.3, with our own scripts for the force constants", "known_error": "In our tests near 300 K, some in PBEsol, crystals that were too anharmonic for this method or had imaginary modes came out at 0.3 to 4 times the measured value."}, "notes": ["Te and S are ordered here on sites with like surroundings, over which a real sample may mix them at random. The conductivity is the ordered model's. Scattering by disorder is left out, so the disordered alloy's may be several times lower, above all where it mixes unlike masses.", "Wavevectors q are in the reciprocal axes of the conventional cell.", "The values leave out spin–orbit coupling.", "The remaining notes are on the crystal's structure and ground state.", "The ground state's two gaps alone don't show whether spin–orbit coupling has inverted the bands.", "r²SCAN+rVV10 puts Cu's and Ag's filled d levels too high, so such a compound's gap is typically 0.6 to 1.1 eV too narrow, and can close."], "caution": "Some of these results are doubtful; see the notes after them.", "values": {"conductivity_W_per_m_K": null}, "structure": {"cell": {"a": 5.834, "b": 5.889, "c": 11.711}, "sites": [["Cu", "4c", 0, 0.25, 0.1512], ["In", "4c", 0, 0.25, 0.6344], ["Te", "4b", 0.25, 0.4557, 0], ["S", "4a", 0.2295, 0, 0.25]], "relaxed_in": "r²SCAN+rVV10", "starting_structure": "a calculated one, made by putting other elements into a structure from the Materials Project or the Crystallography Open Database and relaxing it with the learned potential PET-OMat"}, "ground_state": {"method": "r²SCAN+rVV10", "program": "dft", "energy_above_hull_meV_per_atom": 47, "magnetic_order": "none"}, "notes_on_the_results": {"notes": ["The conductivity isn't settled, since in displacements as large as thermal motion's at 600 K the cubic forces are 31.7% of the harmonic ones, and we trust force constants of the lattice at rest only up to 30%. Its phonons' widths are on average 5.5% of their frequencies. The fitted force constants give no imaginary phonon.", "The solution itself came to 2.33 W/(m K), as a mean over directions. That and the figures below may be far off, and count as no values. In our tests, crystals that were too anharmonic mostly came out at 0.4 to 0.9 times their measured conductivities, but CuI at 4 times. The force constants were fitted to the forces in 178 randomly displaced supercells, without the long-range forces of Born charges, for which the crystal's gap in r²SCAN+rVV10 is too narrow.", "By direction, the solution came to 2.56 W/(m K) along a, 2.47 along b and 1.95 along c.", "The heat capacity is 1.62 MJ/(m³ K). In displacements as large as classical thermal motion's, the cubic forces are 32% of the harmonic ones. The strongest bonds set that figure, which says little of a loosely held atom. Over all the modes, most of which carry little heat, the phonons' widths are on average 5.5% of their frequencies, and would be 2.3% without four-phonon scattering. Four-phonon collisions make 31% of the scattering of those that carry the heat.", "Half of the heat is carried by phonons below 31 cm⁻¹, and nine tenths below 62, in a spectrum that reaches 294 and whose widest gap runs from 196 to 253. Half is carried by free paths of over 44 nm, in modes that hold 0.64% of the heat capacity. Half is carried by phonons that are faster than 1.9 km/s, and half by those that live longer than 19 ps. These medians follow whichever modes still carry the heat, so more scattering can raise them.", "By frequency, 26% of the heat is carried below 20 cm⁻¹, and from there, in steps of 10 cm⁻¹, the shares are 17, 26, 14, 5, 3, 1 and 2%, with 4% above 90. By branch, counted from the lowest at each wavevector, the first 6 carry 31, 30, 25, 2, 2 and 2%, and the other 18 together 9%.", "These are the 8 modes with the largest shares of the heat on this mesh of 1,210 wavevectors, each with its number of equivalent wavevectors, its frequency, speed and lifetime, and their joint share: branch 3 at q = (1/11, 0, 0), ×2, 20 cm⁻¹, 3.7 km/s, 76 ps, 2.9%; branch 3 at q = (1/11, 1/11, 0), ×4, 31 cm⁻¹, 4.0 km/s, 38 ps, 2.9%; branch 3 at q = (0, 1/11, 0), ×2, 20 cm⁻¹, 3.8 km/s, 69 ps, 2.7%; branch 3 at q = (0, 0, 1/5), ×2, 21 cm⁻¹, 3.7 km/s, 59 ps, 2.5%; branch 3 at q = (1/11, 1/11, 1/5), ×8, 39 cm⁻¹, 3.9 km/s, 18 ps, 2.3%; branch 3 at q = (1/11, 0, 1/5), ×4, 31 cm⁻¹, 3.8 km/s, 29 ps, 2.1%; branch 1 at q = (0, 1/11, 0), ×2, 12 cm⁻¹, 2.2 km/s, 140 ps, 1.9%; branch 2 at q = (0, 1/11, 0), ×2, 13 cm⁻¹, 2.4 km/s, 120 ps, 1.8%. The modes nearest Γ also stand for the longer waves that the mesh misses, so their shares, and those of the lowest frequencies, depend on the mesh. The four-phonon rates are sampled at random, so the lifetime and share of a mode that is scattered mostly that way can be far off.", "It would be 52% higher without four-phonon scattering, the same with one isotope of each element, and the same by relaxation times, which treat every collision as resisting the flow. Tunnelling between modes gives 5% of it, or 0.13 W/(m K), which is left out of the shares of the heat above. Our own correction for the longest sound waves, which phono3py's mesh samples poorly, gives 13% of the conductivity. In grains of 100 nm, whose walls scatter every phonon, it is 1.49 W/(m K), or 64% as much. That includes 0.13 W/(m K) of tunnelling, which was calculated again with the walls' scattering added to the modes' widths. Of the heat in those grains, tunnelling aside, half is carried below 39 cm⁻¹ and nine tenths below 74, and the lowest three branches carry 78%. With tunnelling, the conductivity within such a grain is 1.65 W/(m K) along a, 1.60 along b and 1.23 along c. Tunnelling isn't calculated again for the mean values without four-phonon scattering and with one isotope of each element, but is held at 0.13 W/(m K).", "By the fitted force constants, the lowest optical mode at Γ is 56 cm⁻¹, with 43% of its kinetic energy on Cu, 29% on In and 20% on Te; and the lowest mode of the waves that double the cell, at q = (1/2, 1/2, 0), is 35 cm⁻¹, with 47% of its kinetic energy on Te and 43% on In. Under 40 cm⁻¹ the fit can be off by tens of cm⁻¹, and can hide a weak instability. A mode can be low because its atoms are heavy, so these shares needn't show which atom is held most loosely.", "At 600 K its phonons are strongly damped. Heat then also shifts their frequencies, which is left out, and can change the value by a third or more.", "A separate calculation of its harmonic spectrum, by frozen waves, found no imaginary mode at its own wavevectors."]}, "run_times": {"this_property": ["Drawing of randomly displaced supercells: 1 s on 4 vCPUs (Intel Xeon).", "r²SCAN+rVV10 single point, 109 runs: from 11 s (24 atoms, 40 k-points) to 72 s (40 atoms, 32 k-points) on 16 vCPUs, summing to 47 min.", "r²SCAN+rVV10 single point, 64 runs: from 28 s (24 atoms, 32 k-points) to 5.8 min (40 atoms, 3×3×3 k-mesh) on 4 vCPUs, summing to 91 min.", "r²SCAN+rVV10 single point, 9 runs: from 3 s (40 atoms, 18 k-points) to 4 s (40 atoms, 24 k-points) on one H100 GPU, summing to 33 s.", "phono3py and FourPhonon, phonon Boltzmann transport with three-phonon scattering and randomly sampled four-phonon processes, after a fit of force constants to given forces (8 atoms, 1,210 three-phonon q-points): 2.8 min on 16 vCPUs (AMD EPYC).", "Together these used 19 vCPU-hours and 33 s of an H100."]}}